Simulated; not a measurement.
{"formula": "RbY2CuS4", "space_group": "Cmcm", "property": "lattice thermal conductivity", "of": {"temperature_K": 300}, "method": {"name": "the phonons' Boltzmann equation with three-phonon, four-phonon and isotope scattering, and wave-like tunnelling between branches, on forces from r²SCAN", "program": "The DFT code, phono3py 4.13 and FourPhonon 1.3, with our own scripts for the force constants", "known_error": "In our test of r²SCAN near 300 K on 44 crystals that are bonded in three dimensions, it lay typically 13% above single crystals' measured values and 50% above polycrystals', and one in ten was off by a factor of 2."}, "notes": ["The crystal is taken as perfectly ordered, and any mixing of its elements on one kind of site, as in a solid solution, would usually lower the conductivity, and greatly if their masses differ widely.", "The conductivity is a mean over directions, for the perfect lattice as it is at 0 K, whether or not that survives to this temperature.", "The force constants were fitted to the forces in 86 randomly displaced supercells, with Born charges found by perturbation theory with r²SCAN.", "The strongest bonds set the cubic forces' share, which says little of a loosely held atom.", "The carriers' medians are weighted by the heat that each mode carries, and that of the free path needn't be the product of the other two. These medians follow whichever modes still carry the heat, so more scattering can raise them.", "Branches are counted from the lowest at each wavevector.", "The phonons' mesh has 650 wavevectors, and a listed mode's share of the heat is that of all its equivalent wavevectors together. The modes nearest Γ also stand for the longer waves that the mesh misses, so their shares, and those of the lowest frequencies, depend on the mesh.", "Tunnelling between branches is in the conductivity, and is left out of the shares of the heat and of the medians.", "An element's sites are numbered in the order in which the structure lists them.", "Wavevectors q are in the reciprocal axes of the conventional cell.", "The remaining notes are on the crystal's structure and ground state.", "r²SCAN puts Cu's and Ag's filled d levels too high, so such a compound's gap is typically 0.6 to 1.1 eV too narrow, and can close."], "structure": {"cell": {"a": 3.975, "b": 13.706, "c": 13.747}, "sites": [["Rb", "4c", 0, 0.107, 0.25], ["Y", "8f", 0, 0.3656, 0.0618], ["Cu", "4c", 0, 0.8343, 0.25], ["S", "4a", 0, 0, 0], ["S", "4c", 0, 0.424, 0.25], ["S", "8f", 0, 0.2601, 0.6092]], "relaxed_in": "r²SCAN", "starting_structure": "a calculated one from the Materials Cloud three-dimensional crystals database, as copied in the data set Massive Atomic Diversity"}, "values": {"conductivity_W_per_m_K": 3.1, "conductivity_by_axis_W_per_m_K": {"a": 4.3, "b": 2.4, "c": 2.6}, "isotopically_pure_conductivity_W_per_m_K": 3.1, "conductivity_in_100_nm_grains_W_per_m_K": 2.1, "conductivity_by_axis_within_one_100_nm_grain_W_per_m_K": {"a": 3.2, "b": 1.5, "c": 1.7}, "frequency_below_which_heat_is_carried_in_100_nm_grains_cm-1": {"50%": 60, "90%": 131}, "percent_of_heat_by_the_lowest_three_branches_in_100_nm_grains": 49, "lattice_thermal_diffusivity_mm2_per_s": 1.9, "isochoric_heat_capacity_MJ_per_m3_K": 1.65, "heat_carriers": {"median_free_path_nm": 38, "median_speed_km_per_s": 2.5, "median_lifetime_ps": 14, "percent_of_heat_capacity_that_carries_half_the_heat": 0.88}, "frequency_below_which_heat_is_carried_cm-1": {"50%": 47, "90%": 107}, "percent_of_heat_by_frequency_cm-1": {"0 to 20": 7, "20 to 40": 31, "40 to 60": 26, "60 to 80": 12, "80 to 100": 12, "100 to 120": 5, "120 to 140": 2, "140 to 160": 2, "over 160": 5}, "percent_of_heat_by_branch": {"1": 22, "2": 19, "3": 23, "4": 6, "5": 6, "6": 2, "7 to 48": 23}, "modes_that_carry_the_most_heat": [{"branch": 3, "at": "q = (0, 1/5, 0)", "equivalent_wavevectors": 2, "frequency_cm-1": 23, "speed_km_per_s": 4.6, "lifetime_ps": 86, "percent_of_heat": 3.3}, {"branch": 3, "at": "q = (0, 0, 1/5)", "equivalent_wavevectors": 2, "frequency_cm-1": 25, "speed_km_per_s": 5.0, "lifetime_ps": 60, "percent_of_heat": 2.8}, {"branch": 3, "at": "q = (1/13, 0, 0)", "equivalent_wavevectors": 2, "frequency_cm-1": 34, "speed_km_per_s": 5.2, "lifetime_ps": 38, "percent_of_heat": 2.7}, {"branch": 3, "at": "q = (1/13, 0, 1/5)", "equivalent_wavevectors": 4, "frequency_cm-1": 41, "speed_km_per_s": 4.9, "lifetime_ps": 25, "percent_of_heat": 2.4}, {"branch": 3, "at": "q = (0, 1/5, 1/5)", "equivalent_wavevectors": 4, "frequency_cm-1": 33, "speed_km_per_s": 4.6, "lifetime_ps": 32, "percent_of_heat": 2.2}, {"branch": 3, "at": "q = (1/13, 1/5, 1/5)", "equivalent_wavevectors": 8, "frequency_cm-1": 47, "speed_km_per_s": 4.7, "lifetime_ps": 14, "percent_of_heat": 2.1}, {"branch": 1, "at": "q = (0, 1/5, 1/5)", "equivalent_wavevectors": 4, "frequency_cm-1": 18, "speed_km_per_s": 2.6, "lifetime_ps": 94, "percent_of_heat": 2.1}, {"branch": 2, "at": "q = (1/13, 1/5, 1/5)", "equivalent_wavevectors": 8, "frequency_cm-1": 29, "speed_km_per_s": 3.0, "lifetime_ps": 28, "percent_of_heat": 1.6}], "heat_capacity_weighted_anharmonic_linewidth_percent_of_frequency": 1.9, "cubic_forces_at_classical_thermal_displacements_percent_of_harmonic": 20, "four_phonon_percent_of_heat_carrying_phonons_scattering": 12, "tunnelling_percent_of_conductivity": 5}, "ground_state": {"method": "r²SCAN", "program": "dft", "energy_above_hull_meV_per_atom": 0, "magnetic_order": "none"}, "notes_on_the_results": {"notes": ["The conductivity would be 15% higher without four-phonon scattering, and 1% lower in the relaxation-time approximation.", "Our own correction for the longest sound waves, which phono3py's mesh samples poorly, gives 12% of the conductivity.", "The grains' walls are taken to scatter every phonon. The conductivity in grains includes 0.17 W/(m K) of tunnelling, which was calculated again with the walls' scattering added to the modes' widths. The values by axis within one grain include tunnelling.", "Tunnelling isn't calculated again for the mean values without four-phonon scattering and with one isotope of each element, but is held at 0.17 W/(m K).", "By the fitted force constants, the lowest optical mode at Γ is 48 cm⁻¹, with 46% of its kinetic energy on Y, 30% on S (14% on S3 and 14% on S1) and 21% on Rb; and the lowest mode of the waves that double the cell, at q = (0, 0, 1/2), is 30 cm⁻¹, moving the atoms mostly along b, with 42% of its kinetic energy on Y, 28% on S (14% on S3), 18% on Rb and 13% on Cu. Under 40 cm⁻¹ the fit can be off by tens of cm⁻¹, and can hide a weak instability. A mode can be low because its atoms are heavy, so these shares needn't show which atom is held most loosely.", "A separate calculation of its harmonic spectrum, by frozen waves, found no imaginary mode at its own wavevectors."]}, "run_times": {"this_property": ["Drawing of randomly displaced supercells: 2 s on 4 vCPUs (AMD EPYC).", "r²SCAN single point, 90 runs: from 11 s (64 atoms, 4 k-points) to 56 s (80 atoms, 16 k-points) on 16 vCPUs, summing to 36 min.", "r²SCAN DFPT permittivity and Born charges with their ground state (16 atoms, 80 k-points, further k-points of its own for the field's response): 43 s on 16 vCPUs (AMD EPYC).", "phono3py and FourPhonon, phonon Boltzmann transport with three-phonon scattering and randomly sampled four-phonon processes, after a fit of force constants to given forces (16 atoms, 650 three-phonon q-points): 4.0 min on 16 vCPUs (Intel Xeon).", "Together these used 11 vCPU-hours."]}}